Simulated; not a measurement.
{"formula": "Ti3V5O16", "space_group": "Cm", "property": "refractive index and optical absorption", "method": {"name": "r²SCAN+U by independent particles, moved to HSE06's gap, without excitons, local fields, phonons or spin–orbit coupling", "program": "dft", "known_error": "We have no test on magnets, and in our tests on 54 other crystals with direct gaps over 1.2 eV, it missed the refractive index measured below the gap by 3% on average."}, "notes": ["HSE06 can hold up moments and open a false gap in a compound that is really a metal, as many with one d electron or a mixed valence are.", "The onsets share the error of HSE06's gap. In our tests on seven magnetic oxides of Ti or V, HSE06's gap was 0.9 to 2.2 eV wider than the measured one.", "Coordinates of k are in the reciprocal axes of the conventional cell.", "The remaining notes are on the crystal's structure and ground state.", "r²SCAN+U can choose the wrong magnetic order, or give one to a crystal that really has none.", "A U can give moments to a compound with one d electron that really has none, as it does the metal SrVO₃, and VO₂, whose ions really pair."], "caution": "Some of these results are doubtful; see the notes after them.", "values": {"refractive_index_at_long_wavelengths": 2.42, "electronic_permittivity": 5.86, "refractive_index_at_589_nm": 2.67, "refractive_index_at_589_nm_by_polarisation": {"at 30° from c": 2.59, "at 30° from a": 2.7, "along b": 2.71}, "birefringence_at_long_wavelengths": 0.121, "birefringence_at_589_nm": 0.115, "abbe_number": null, "onset_of_direct_absorption_at_1_per_μm_eV": 2.29, "onset_above_band_gap_eV": 0.11, "onset_of_direct_absorption_at_10_per_μm_eV": 2.53, "direct_absorption_at_589_nm_per_μm": 0, "efficiency_of_an_ideal_solar_cell_0.5_μm_thick_by_direct_absorption_percent": 15.7}, "structure": {"cell": {"a": 10.065, "b": 5.903, "c": 8.844, "beta": 90.06}, "sites": [["Ti", "2a", 0, 0, 0], ["Ti", "4b", 0.0727, 0.2489, 0.4904], ["V", "2a", 0.3281, 0, 0.4883], ["V", "2a", 0.4974, 0, 0.2101], ["V", "2a", 0.8193, 0, 0.7108], ["V", "4b", 0.2522, 0.2495, 0.9837], ["O", "2a", 0.1586, 0, 0.3869], ["O", "2a", 0.1657, 0, 0.8862], ["O", "2a", 0.3439, 0, 0.095], ["O", "2a", 0.4938, 0, 0.603], ["O", "2a", 0.6345, 0, 0.3569], ["O", "2a", 0.6857, 0, 0.8599], ["O", "2a", 0.8321, 0, 0.1004], ["O", "2a", 0.989, 0, 0.5984], ["O", "4b", 0.0855, 0.2564, 0.0951], ["O", "4b", 0.2491, 0.2583, 0.5955], ["O", "4b", 0.398, 0.2876, 0.8613], ["O", "4b", 0.4197, 0.2086, 0.3596]], "relaxed_in": "r²SCAN+U (U = 1.4 eV on Ti and 1 eV on V)", "starting_structure": "a calculated one from the Alexandria database"}, "ground_state": {"method": "r²SCAN+U", "program": "dft", "energy_above_hull_meV_per_atom": 124, "magnetic_order": "ferromagnetic"}, "notes_on_the_results": {"notes": ["Every transition is moved up by 1.54 eV, which makes the least direct gap 2.27 eV, as in HSE06. The band gap in HSE06 is 2.18 eV, and without phonons nothing is absorbed between the two.", "The transition across r²SCAN+U's least direct gap, at a point near k = (0.79, 0, 0.14), is weak: its Kane energy 2|p|²/m is 0.02 eV, as a mean over polarisations. No transition at that point up to 3.0 eV higher has a mean Kane energy of 1 eV.", "Some polarisation reaches 1 per μm at 2.27 eV, and at 2.42 eV all of them do, a spread of 0.15 eV. The first polarisation lies along b and the last at 34° from c, 90° apart.", "Up to 9 eV, the mean ε₂, smoothed, has peaks of 2.9 at 2.9 eV and 6.9 at 5.7 eV.", "The mean index rises by 0.3016 from 656 to 486 nm, for an Abbe number of 5.5, which doesn't count, since the crystal absorbs at or near those wavelengths.", "Sunlight (AM1.5G) offers 11.0 mA/cm² above the band gap of 2.18 eV, of which a film 500 nm thick on a mirror, with no reflection at its front, absorbs 9.1 by direct transitions. With only the radiative loss of a perfect absorber with that gap, a film's efficiency would be 15.7%. That is as uncertain as the absorption near the edge.", "The shift exceeds the gap that it corrects, so the strength of the absorption near the edge is uncertain. Where that absorption is strong, the index is uncertain too, even at long wavelengths. In a magnet one shift for all transitions is crude, and those within an ion's own shell, which colour many such crystals, are missing.", "The remaining notes are on the crystal's structure and ground state.", "Started from a learned potential's guess instead, DFT relaxes the crystal into another form, with space group P1 and 11.05 Å³ per atom, which is 6 meV per atom lower, and which the energy above the hull doesn't count."]}, "run_times": {"this_property": ["HSE06 single point with band energies (24 atoms, 24 k-points, bands at 5 k-points, spin-polarised): 1.8 min on 16 vCPUs (AMD EPYC).", "r²SCAN+U single point with independent-particle optics, 2 runs (24 atoms, 180 k-points, spin-polarised): 1.9 min (1 k-point for the optics, 70 empty bands) and 18 min (102 empty bands) on 16 vCPUs (AMD EPYC).", "Together these used 5.8 vCPU-hours."]}}